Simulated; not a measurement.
{"formula": "Ba2HgThS5", "space_group": "Cmc2_1", "property": "electric field gradients and quadrupole couplings", "method": {"name": "r²SCAN+rVV10", "program": "dft", "known_error": "These runs use's own PAW data, which differ from the ground state's."}, "notes": ["The gradients are for atoms at rest. Vzz is the tensor's principal value of largest size. A coupling is the size of eQVzz/h, for the isotope's tabulated quadrupole moment Q (Stone, IAEA, INDC(NDS)-0833, 2021). A site's number counts its element's sites in the structure's order.", "Spin–orbit coupling is left out, which can move the gradients at and beside Hg and Th. In our tests it moved some heavy elements' by next to nothing, and Bi's in Bi₂Se₃ by over half.", "We haven't compared a gradient at Hg and Th with measurement, so the known error doesn't cover it.", "The remaining notes are on the crystal's structure and ground state.", "The gap in r²SCAN+rVV10 is typically 20 to 30% too narrow, by our tests."], "caution": "Some of these results are doubtful; see the notes after them.", "values": {"sites": {"Ba1": {"Vzz_1e21_V_per_m2": -7.08, "asymmetry": 0.78, "isotope": "137Ba", "quadrupole_coupling_size_MHz": 40.4, "highest_NQR_line_MHz": 22.2}, "Ba2": {"Vzz_1e21_V_per_m2": 5.92, "asymmetry": 0.4, "isotope": "137Ba", "quadrupole_coupling_size_MHz": 33.8, "highest_NQR_line_MHz": 17.3}, "Hg": {"Vzz_1e21_V_per_m2": 45.7, "asymmetry": 0.4, "Vzz_axis": "at 89° to its shortest bond (to S)", "isotope": "201Hg", "quadrupole_coupling_size_MHz": 427, "highest_NQR_line_MHz": 219}, "Th": {"Vzz_1e21_V_per_m2": 16.0, "asymmetry": 0.41, "isotope": "229Th", "quadrupole_coupling_size_MHz": 1200, "highest_NQR_line_MHz": 349}, "S1": {"Vzz_1e21_V_per_m2": -9.0, "asymmetry": 0.88, "isotope": "33S", "quadrupole_coupling_size_MHz": 15.1, "highest_NQR_line_MHz": 8.47}, "S2": {"Vzz_1e21_V_per_m2": -0.94, "asymmetry": 0.62, "isotope": "33S", "quadrupole_coupling_size_MHz": 1.58, "highest_NQR_line_MHz": 0.838}, "S3": {"Vzz_1e21_V_per_m2": 1.19, "asymmetry": 0.53, "isotope": "33S", "quadrupole_coupling_size_MHz": 1.99, "highest_NQR_line_MHz": 1.04}, "S4": {"Vzz_1e21_V_per_m2": 1.45, "asymmetry": 0.56, "isotope": "33S", "quadrupole_coupling_size_MHz": 2.43, "highest_NQR_line_MHz": 1.27}, "S5": {"Vzz_1e21_V_per_m2": 13.6, "asymmetry": 0.09, "isotope": "33S", "quadrupole_coupling_size_MHz": 22.9, "highest_NQR_line_MHz": 11.5}}}, "structure": {"cell": {"a": 4.217, "b": 18.129, "c": 12.847}, "sites": [["Ba", "4a", 0, 0.1109, 0], ["Ba", "4a", 0, 0.1254, 0.3747], ["Hg", "4a", 0, 0.4674, 0.2326], ["Th", "4a", 0, 0.2062, 0.6766], ["S", "4a", 0, 0.0531, 0.6266], ["S", "4a", 0, 0.2894, 0.0333], ["S", "4a", 0, 0.3055, 0.3209], ["S", "4a", 0, 0.3558, 0.6836], ["S", "4a", 0, 0.4969, 0.9155]], "relaxed_in": "r²SCAN+rVV10", "starting_structure": "a calculated one from the Alexandria database"}, "ground_state": {"method": "r²SCAN+rVV10", "program": "dft", "energy_above_hull_meV_per_atom": 20, "magnetic_order": "none"}, "notes_on_the_results": {"notes": ["Where the asymmetry is near 1, Vzz's sign and axis say little."]}, "run_times": {"this_property": ["r²SCAN+rVV10 single point with electric field gradients (18 atoms, 80 k-points): 48 s on 4 vCPUs (Intel Xeon)."]}}